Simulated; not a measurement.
{"formula": "MnRhPt2", "space_group": "P4/mmm", "property": "magnetocrystalline anisotropy and orbital moments", "method": {"name": "r²SCAN with spin–orbit coupling, in the projected form, by second variation, summed by tetrahedra", "program": "dft", "known_error": "On 20 ferromagnetic metals in our tests, given their measured structures and orders, it had the measured easy direction for 16 and the anisotropy constant within a factor of two for 10, but another order can reverse its sign. r²SCAN has no unique form for spins that can tilt. On 60 random magnets with small cells, in the DFT code but with smearing, older PAW data and coarser k-meshes, the spin–orbit part in its multicollinear form, which we trust less, differed from the projected form's by a median of 21%, and had the other sign for 6. In the projected form, second variation came within 10% of self-consistent runs for 56 of the 58 of those that had both."}, "notes": ["These values belong to the calculated collinear order, which may well not be the real one, and another order would have others.", "With so heavy an element, second variation can be a third off a self-consistent result.", "The anisotropy is for 0 K, and includes the dipolar energy. We haven't tested the orbital moments against measurements.", "The remaining notes are on the crystal's structure and ground state.", "r²SCAN can give a metal moments that are too large, or that the real one lacks, and can choose the wrong order."], "structure": {"cell": {"a": 3.858, "c": 3.909}, "sites": [["Mn", "1a", 0, 0, 0], ["Rh", "1c", 0.5, 0.5, 0], ["Pt", "2e", 0, 0.5, 0.5]], "relaxed_in": "r²SCAN", "starting_structure": "a calculated one from the Open Quantum Materials Database"}, "values": {"anisotropy_constant_MJ_per_m3": -4.3, "anisotropy_energy_meV_per_magnetic_atom": -1.6, "easy_plane_at_right_angles_to": "c", "direction_is_clear_of_the_k_point_error": true, "orbital_moments_μB": {"spins along c": {"Mn": 0.027, "Rh": -0.022}, "spins along a": {"Mn": 0.034, "Rh": -0.033}}}, "ground_state": {"method": "r²SCAN", "program": "dft", "energy_above_hull_meV_per_atom": 10, "magnetic_order": "antiferromagnetic"}, "notes_on_the_results": {"notes": ["In the calculated order, spins are parallel out to 3.86 Å, and opposed in all of the Mn–Mn pairs at 3.91 Å and in none at 5.46 Å. The real crystal's pattern can be another.", "Spin–orbit coupling is added to the collinear state by second variation. In r²SCAN the spin moments within atomic spheres are Mn ±4.00, Rh ±0.15 μB.", "The spins lie in the plane at right angles to c. Along c they cost 1.56 meV per magnetic atom more, so K = −4.30 MJ/m³, to within about 0.37 from the k-points and how they are summed.", "In meV per magnetic atom, the energy along a less that along c is made of −1.71 from spin–orbit coupling in second variation with smearing, +0.27 from removing the smearing and −0.12 from the dipolar fields between the atoms (without a sample's shape). Half the change in each element's spin–orbit energy is Mn −0.14, Rh −0.41, Pt −1.02. That splits what two elements cause together equally between them, and would add up to the first part if second order were exact.", "Orbital moments are means over a site's atoms, projected on orthogonalised (Löwdin) atomic orbitals, in second variation, and positive where parallel to the atom's spin.", "The dipolar part is summed over the spin density of the run without spin–orbit coupling. It leaves out each atom's field on itself, taking an atom to be all the points that lie nearest to it.", "In its projected form, r²SCAN sees the spin density only along the direction that is being tested, so a tilt of the spins away from that direction has no exchange field.", "The finest k-mesh has 11,664 points. The directions' energies are summed on it by tetrahedra, which have no smearing but converge more slowly with the k-mesh. The density, the spin and orbital moments and the elements' shares have a Gaussian smearing of 0.1 eV. The PAW data and the cutoff, of 627 eV, are the defaults of the DFT code."]}, "run_times": {"this_property": ["r²SCAN single point (8 atoms, 432 k-points, spin-polarised): 32 s on 4 vCPUs (Intel Xeon).", "NumPy and SciPy, dipolar sum over the spin density: 4 s on 4 vCPUs (Intel Xeon).", "r²SCAN single point with force-theorem magnetic anisotropy, continued from the converged state, 2 runs (8 atoms, 432 k-points, spin-polarised): 4.3 min (3,456-point k-mesh for the non-self-consistent bands) and 7.6 min (11,664-point k-mesh for the non-self-consistent bands) on 4 vCPUs (Intel Xeon).", "Together these used 50 vCPU-minutes."]}}